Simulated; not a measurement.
{"formula": "V2O4F", "space_group": "Cc", "property": "orbital make-up of the electronic states", "method": {"name": "r²SCAN+U (U = 1 eV on V), with Löwdin's projections of the states", "program": "our DFT code", "known_error": "In our tests on eleven compounds of Cr to Ni, VASP's U, which acts on other orbitals than our DFT code's, gave the d states 1 to 9 points more of the valence edge, in one made the lowest empty state another band's, and moved the d states' centre up by up to 0.4 eV and the anion's p down by up to 0.6 in the five where those were compared, while another choice of orbitals often changes a share by 10 to 60% of itself."}, "notes": ["Our DFT code projects the states on free atoms' orbitals, made orthogonal by Löwdin's method, and our own script averages over energy, so counts and shares are approximate.", "A shell's centre is the mean energy of the middle 80% of its filled states, over all its element's atoms, and its marks are the means around their 10% and 90% points. Its count includes its share of the bonds, so a formally empty shell has one too.", "What a shell has below the lowest energy that is counted, as in the 2s bands of N, O and F, is left out, so its count can be short.", "Energies are from the valence-band top, and states are counted down to −12 eV. A shell may have gaps between its marks, so its centre is a mean and needn't be a level. Weight in a distant band can pull a mark far out, and the centre too.", "The U lowers the filled states of the shell that it acts on and raises the empty ones, so these figures depend on its size.", "The shares of the highest filled and the lowest empty state are means over any states that are degenerate with them. Those within 0.3 eV can differ, since a flatter band nearby can outweigh that state.", "The rest of the states lies in shells that aren't named, such as most elements' outer s, or in no orbital, as between the atoms. Most metals' empty p shells aren't projected on, so their neighbours' counts and shares take in part of that weight.", "The remaining notes are on the crystal's structure and ground state.", "r²SCAN+U can choose the wrong magnetic order, or give one to a crystal that really has none.", "A U can give moments to a compound with one d electron that really has none, as it does the metal SrVO₃, and VO₂, whose ions really pair."], "caution": "The crystal's structure or ground state is in some doubt; see the notes after the results.", "values": {"filled_shells": {"V 3d": {"electrons_per_atom": 2.9, "centre_eV": -4.14, "lower_mark_eV": -6.0, "upper_mark_eV": -0.7}, "O 2p": {"electrons_per_atom": 4.7, "centre_eV": -3.57, "lower_mark_eV": -5.4, "upper_mark_eV": -1.9}, "F 2p": {"electrons_per_atom": 5.5, "centre_eV": -5.76, "lower_mark_eV": -6.8, "upper_mark_eV": -3.8}}, "shares_within_0.3_eV_of_the_valence_band_top_percent": {"V 3d": 73, "O 2p": 24, "F 2p": 1, "the rest": 2}, "shares_within_0.3_eV_of_the_conduction_band_bottom_percent": {"V 3d": 80, "O 2p": 16, "F 2p": 1, "the rest": 3}, "shares_of_the_highest_filled_state_percent": {"V 3d": 71, "O 2p": 26, "F 2p": 1, "the rest": 2}, "shares_of_the_lowest_empty_state_percent": {"V 3d": 83, "O 2p": 13, "F 2p": 1, "the rest": 3}}, "structure": {"cell": {"a": 6.966, "b": 8.7, "c": 7.202, "beta": 114.46}, "sites": [["V", "4a", 0, 0.0245, 0], ["V", "4a", 0.004, 0.3373, 0.728], ["O", "4a", 0.0051, 0.0544, 0.2252], ["O", "4a", 0.2085, 0.4473, 0.8687], ["O", "4a", 0.3005, 0.0581, 0.0699], ["O", "4a", 0.4285, 0.2789, 0.3713], ["F", "4a", 0.0853, 0.2072, 0.5765]], "relaxed_in": "r²SCAN+U (U = 1 eV on V)", "starting_structure": "a calculated one from the Alexandria database"}, "ground_state": {"method": "r²SCAN+U", "program": "our DFT code", "energy_above_hull_meV_per_atom": 61, "magnetic_order": "antiferromagnetic"}, "notes_on_the_results": {"notes": ["The remaining notes are on the crystal's structure and ground state.", "The electrons with a U may settle in several states, and this is the lowest that a search found in this cell."]}, "run_times": {"this_property": ["Our DFT code, r²SCAN+U single point with density of states (28 atoms, 60 k-points, 594-point k-mesh for the density of states, spin-polarised): 7.1 min on 16 vCPUs (AMD EPYC)."]}}